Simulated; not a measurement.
{"formula": "Rb2PbCl4", "space_group": "Pbam", "property": "refractive index and optical absorption", "method": {"name": "r²SCAN with spin–orbit coupling, by independent particles, with the shift that would give HSE06's gap without the coupling, and without excitons, local fields or phonons", "program": "dft", "known_error": "In our tests it missed 15 measured gaps of compounds of Tl, Pb or Bi by 0.4 eV on average, mostly too low, and eight refractive indices were 4% too high."}, "notes": ["Each transition is smeared by 0.1 eV, which limits how well an onset is placed.", "If this is a halide perovskite, its gap with the coupling is far too narrow: in our tests by 0.5 eV with germanium, and in static cubic cells by 1.1 to 2.1 with tin and 1.5 with lead.", "The remaining notes are on the crystal's structure and ground state.", "Without spin–orbit coupling, the gap in r²SCAN+rVV10 of a halide of Tl or Pb is typically about 10% too narrow.", "With spin–orbit coupling a gap in r²SCAN+rVV10 is usually too narrow, so it needn't be nearer the real one than the gap without."], "values": {"refractive_index_at_long_wavelengths": 1.76, "electronic_permittivity": 3.12, "refractive_index_at_589_nm": 1.81, "refractive_index_at_589_nm_by_polarisation": {"along a": 1.79, "along b": 1.81, "along c": 1.83}, "birefringence_at_long_wavelengths": 0.037, "birefringence_at_589_nm": 0.043, "abbe_number": 22, "onset_of_direct_absorption_at_1_per_μm_eV": 4.1, "onset_above_band_gap_eV": 0.4, "onset_of_direct_absorption_at_10_per_μm_eV": 4.38, "direct_absorption_at_589_nm_per_μm": 0, "efficiency_of_an_ideal_solar_cell_0.5_μm_thick_by_direct_absorption_percent": 0.0}, "structure": {"cell": {"a": 8.088, "b": 12.731, "c": 4.514}, "sites": [["Rb", "4g", 0.0803, 0.3191, 0], ["Pb", "2b", 0, 0, 0.5], ["Cl", "4g", 0.2207, 0.0525, 0], ["Cl", "4h", 0.1393, 0.7951, 0.5]], "relaxed_in": "r²SCAN+rVV10", "starting_structure": "a calculated one from the Alexandria database"}, "ground_state": {"method": "r²SCAN+rVV10", "program": "dft", "energy_above_hull_meV_per_atom": 18, "magnetic_order": "none"}, "notes_on_the_results": {"notes": ["Every transition is moved up by 0.58 eV, which without the coupling would make the least direct gap 4.68 eV, as in HSE06. The coupling narrows r²SCAN's least direct gap by 0.58 eV, to 3.51 eV, which the shift makes 4.10 eV. It narrows r²SCAN's band gap by 0.49 eV, and the same change turns the 4.19 eV in HSE06 into 3.70 eV.", "The polarisations' onsets lie close together: their spread, from where one reaches 1 per μm to where all do, is 0.03 eV.", "Up to 11 eV, the mean ε₂, smoothed by 0.1 eV, has peaks of 1.9 at 4.8 eV, 4.1 at 6.0 eV and 3.3 at 7.4 eV.", "Without the coupling, by the same functional and shift, absorption would reach 1 per μm at 4.68 eV, which is 0.49 eV above its band gap of 4.19 eV; the spread between polarisations would be 0.73 eV; the index at 589 nm would be 1.78; the Abbe number would be 27.5; a film's efficiency would be 0.0%."]}, "run_times": {"this_property": ["r²SCAN single point, 2 runs (14 atoms): 8 s (24 k-points) and 14 s (96 k-points) on 4 vCPUs (AMD EPYC).", "r²SCAN single point with band energies (14 atoms, 24 k-points, bands at 45 k-points): 13 s on 16 vCPUs (Intel Xeon).", "r²SCAN single point with band energies (14 atoms, 24 k-points, bands at 22 k-points): 43 s on 4 vCPUs (Intel Xeon).", "HSE06 single point with band energies (14 atoms, 18 k-points, bands at 7 k-points): 23 s on 16 vCPUs (Intel Xeon).", "r²SCAN+SOC single point with band energies (14 atoms, 24 k-points, with a search for the band edges over many further k-points): 14 s on 16 vCPUs (Intel Xeon).", "r²SCAN+SOC single point with independent-particle optics (14 atoms, 54 k-points, 1,458-point k-mesh for the optics, 280 bands): 8.6 min on 16 vCPUs (AMD EPYC).", "r²SCAN single point with independent-particle optics (14 atoms, 54 k-points, 1,458-point k-mesh for the optics, 140 bands): 2.4 min on 16 vCPUs (Intel Xeon).", "r²SCAN single point with independent-particle optics (14 atoms, 36 k-points, 18-point k-mesh for the optics, 140 bands, k·p interpolation between the k-points): 78 s on 4 vCPUs (Intel Xeon).", "Together these used 3.3 vCPU-hours."]}}